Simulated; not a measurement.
{"formula": "Cs2PaI4Cl2", "space_group": "C2/m", "property": "relaxed structure and formation energy", "method": {"name": "r²SCAN+rVV10", "program": "dft", "known_error": "On compounds of Pa to Cm in our tests, with or without rVV10, it missed over 50 measured formation enthalpies by 0.07 to 0.08 eV per atom and 147 volumes by 2.2% on average. Its competing phases and elements may have used any of our builds. Put on one zero, their energies agreed within 0.13 meV per atom in nine of ten, but about one magnetic run in fifty ended in another state."}, "notes": ["The values with spin–orbit coupling rest on a further run, with no atom moved and the spins started along c. All the others leave it out. With Pa to Cm we haven't tested the coupling's effect on the formation energy against measurement, and it can differ much between functionals and between programs.", "The hull is built from a list of measured and predicted phases of these elements, in the same method. Most of those were relaxed by a learned potential and then loosely by DFT, which in a few left the potential's cell as it was.", "In our tests the cohesive energies of Th to Cm missed by up to 1 eV per atom.", "The formation energy is relative to bcc Cs, tetragonal Pa, solid I₂ and Cl₂ molecules.", "Our list of phases has no other structure of this formula, so none was compared.", "Few compounds of Pa have been made, so a missing competing phase is likelier than usual.", "A partly filled 5f shell has several states in r²SCAN, and a calculation can end in one that is up to 0.1 eV per atom above the lowest, with another gap and another ranking of the magnetic orders.", "The moments on protactinium are the spins alone, without the orbital moment, which opposes the spin and is usually as large or larger. The real moments on protactinium, and their order, may be quite different, or they may vanish.", "Protactinium has no stable isotope, so this crystal is radioactive.", "With spin–orbit coupling a gap in r²SCAN+rVV10 is usually too narrow, so it needn't be nearer the real one than the gap without.", "r²SCAN+rVV10 can choose the wrong magnetic order, or give one to a crystal that really has none."], "caution": "Some of these results are doubtful; see the notes after them.", "structure": {"cell": {"a": 13.462, "b": 8.423, "c": 6.688, "beta": 97.75}, "sites": [["Cs", "4i", 0.3418, 0, 0.7069], ["Pa", "2a", 0, 0, 0], ["I", "8j", 0.104, 0.2572, 0.7835], ["Cl", "4i", 0.1503, 0, 0.2887]], "relaxed_in": "r²SCAN+rVV10", "before_relaxation": {"source": "a calculated one from the Alexandria database", "space_group": "C2/m", "cell": {"a": 13.957, "b": 8.663, "c": 6.983, "beta": 98.47}, "sites": [["Cs", "4i", 0.3375, 0, 0.7095], ["Pa", "2a", 0, 0, 0], ["I", "8j", 0.0993, 0.2535, 0.7931], ["Cl", "4i", 0.1468, 0, 0.2783]]}}, "values": {"formation_energy_eV_per_atom": -1.81, "energy_above_hull_meV_per_atom": 11, "cohesive_energy_eV_per_atom": 3.68, "band_gap_eV": 1.12, "gap_is_direct": true, "least_direct_gap_eV": 1.12, "density_g_per_cm3": 4.75, "volume_Å3_per_atom": 41.74, "magnetic_order": "ferromagnetic", "kind_of_order_is_decided_in_this_method": false, "net_moment_μB_per_formula_unit": 1.0, "formation_energy_with_spin_orbit_eV_per_atom": -1.801, "band_gap_with_spin_orbit_eV": 0.92, "dimensions_of_bonding": 3, "is_polar": false, "nearest_neighbours_Å": {"Pa–Cl": 2.6, "Pa–I": 3.05, "Cs–Cl": 3.54}, "neighbours": {"Cs": "3 Cl (1 at 3.54 and 2 at 4.21 Å) and 8 I (4 at 3.96, 2 at 4.01 and 2 at 4.05 Å) [1 more Cl at 4.95 Å]", "Pa": "2 Cl at 2.60 Å (180° apart) and 4 I at 3.05 Å [PaCl₂I₄ octahedron]", "I": "1 Pa at 3.05 Å and 4 Cs (2 at 3.96, 1 at 4.01 and 1 at 4.05 Å)", "Cl": "1 Pa at 2.60 Å and 3 Cs (1 at 3.54 and 2 at 4.21 Å)"}, "lowest_mixture_of_other_formulas": [{"formula": "Cs2PaI6", "space_group": "Fm-3m", "share_of_atoms": 0.667, "formation_energy_eV_per_atom": -1.514, "structure_is_from": "OQMD"}, {"formula": "Cs2PaCl6", "space_group": "P-3m1", "share_of_atoms": 0.333, "formation_energy_eV_per_atom": -2.435, "structure_is_by_analogy": true}], "energy_above_that_mixture_meV_per_atom": 11}, "notes_on_the_results": {"notes": ["DFT reaches this structure both by itself and after a learned potential has taken the relaxation's first steps. No distortion of lower symmetry was looked for, except any that an order of spins or orbitals brings, so the crystal may be unstable against one.", "Another state ties with parallel spins, which are shown by convention.", "The lowest orders that were compared lie within 1 meV per magnetic atom of each other, so in this method the crystal would order only below about 10 K, if at all, unless other pairs of spins couple more strongly.", "The magnetic order is undecided, since the lowest states are too close to rank with confidence.", "The gap depends on the order: in r²SCAN+rVV10 and on the same k-points, another state, with opposed spins and no net moment, has a gap that is 0.06 eV wider.", "The band gap is direct, at the zone-boundary point k = (0.5, 0.5, 0). Both edges of the gap belong to the majority spin. r²SCAN puts the filled 5f levels of protactinium too high and the empty ones too low, so the real gap may be much wider than r²SCAN's, as it was by 1.5 to 2 eV in our tests of three dioxides. Here k is in the reciprocal axes of the conventional cell."]}, "run_times": {"relaxation_and_ground_state": ["The learned potential PET-MAD, first guess at the structure, which DFT may not use (9 atoms): 14 s on 4 vCPUs (AMD EPYC).", "r²SCAN+rVV10 single point, 7 runs (9 atoms): from 11 s (30 k-points, light settings) to 40 s (30 k-points, spin-polarised) on 4 vCPUs (Intel Xeon), summing to 3.1 min.", "r²SCAN+rVV10 single point, 5 runs (18 atoms, spin-polarised, light settings): from 5 s to 13 s (both of those: 18 k-points) on 16 vCPUs, summing to 42 s.", "r²SCAN+rVV10 relaxation, 5 runs (spin-polarised): from 9 s (9 atoms, 18 k-points, 5 steps) to 58 s (18 atoms, 72 k-points, 2 steps) on 16 vCPUs, summing to 2.3 min.", "r²SCAN+rVV10 single point with band energies, 3 runs (9 atoms, spin-polarised): from 7 s (24 k-points, bands at 17 k-points) to 16 s (144 k-points, bands at 47 k-points) on 16 vCPUs (AMD EPYC), summing to 39 s.", "r²SCAN+rVV10+SOC single point with band energies, 2 runs (9 atoms, 24 k-points): 27 s (bands at 17 k-points) and 42 s (with a search for the band edges over many further k-points) on 16 vCPUs (Intel Xeon).", "Together these used 90 vCPU-minutes."]}}